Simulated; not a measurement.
{"material": "amorphous SiO₂/largely crystalline HfO₂ with an oxide layer of 75% Ti and 25% In", "family": "dipole layers between amorphous silica and largely crystalline hafnia", "design": {"dopant": "In", "codopant": "Ti", "share": 75}, "added_cations_1e14_per_cm2": {"In": 1.81, "Ti": 5.44}, "method": "Learned potentials made this structure. NEP89 quenched the two films, and PET-MAD relaxed them, and then, with every mass set to 25 u, melted the middle of the stack at 5000 K, held it at 3200 K for 4.5 ps, cooled it to 1400 K in 9 ps and then to 100 K, and relaxed it. r²SCAN at 500 eV (PAW, Γ point, dipole correction) then relaxed it for up to 12 steps, towards 0.12 eV/Å. Atoms tagged 0 stayed where the potentials put them, and those tagged 2 moved as one body. The undoped stacks' and crystalline oxides' values were calculated beforehand in the DFT code, with the same PAW files. A threshold shift is the vacuum step of a blank, which is the same stack with a layer of HfO₂, less this stack's.", "check_against_measurements": "This method missed its check: for six elements, differences between mean shifts were 0.32 V off, where 0.25 was allowed and predicting no change gives 0.44. That supports a large change's direction, and not its size. The other quantities are unchecked. No measured shift was compared for In. Measured with Ti alone, in other stacks: about +0.25 V for 1 nm of its oxide (Maeng et al., Applied Physics Letters 96, 082905, 2010).", "limits": "There is no silicon channel, gate metal or fixed charge, and the layer was put at the interface by hand. The potentials have no explicit long-range electrostatics. PET-MAD's energies favour large dipoles more than r²SCAN's do, so it probably exaggerates differences between layers. The slab's free faces can set its gap. The melt's height is fixed by an assumed volume for each oxide, which the added thickness mostly repeats.", "note": "This is one small glass. Its step scatters from glass to glass by 0.6 to 1.2 V, depending on the layer, so only the mean of many is a prediction. A state's shares are as the DFT code divides it among the atoms, and another division would give other shares.", "zero_of_the_shifts": "The blank only adds HfO₂ to HfO₂, which should shift nothing, yet its vacuum step lies 0.26 ± 0.05 V from that of the stack with no layer, for an unknown cause. So the zero of these shifts is unsure by about that much, and those from the blank were mostly more negative than the measured ones. This layer's mean shift is negative from the blank and positive from the stack with no layer, so the calculation doesn't show which way it moves a threshold.", "threshold_shift_of_all_cells_V": {"mean": -0.133, "standard_error": 0.06, "cells": 127, "mean_from_the_stack_with_no_layer": 0.128}, "r2SCAN": {"vacuum_step_hafnia_less_silica_eV": -1.323, "slab_gap_eV": 3.477, "highest_filled_state_shares": {"Si": 0.0, "O": 0.94, "Hf": 0.04, "Ti": 0.01, "In": 0.01}, "lowest_empty_state_shares": {"Si": 0.0, "O": 0.25, "Hf": 0.01, "Ti": 0.65, "In": 0.08}, "threshold_shift_V": -0.082, "largest_force_left_eV_per_angstrom": 0.067, "dopants": {"In": {"effective_coordination_number": 4.73, "oxygen_bond_angstrom": 2.138, "share_of_its_oxygens_on_Si": 0.2, "share_of_its_oxygens_on_Hf": 0.6}, "Ti": {"effective_coordination_number": 4.34, "oxygen_bond_angstrom": 1.872, "share_of_its_oxygens_on_Si": 0.23, "share_of_its_oxygens_on_Hf": 0.55}}, "Si_O_Si_bridges": 44, "oxygens_on_one_Si": 8, "O_O_bonds": 0}, "structure_from_the_learned_potentials": {"cell_angstrom": [10.5, 10.5, 29.0], "elements": "Si O Si O O Si Si O Si O O O O Si O Si O O O O Si O Si O O Si Si Si O O O O Si O O Si O O O Si O O O Si O Si O O O O O O O Si Si O O O O O O O Si Si Si O Si O O Si O O O Hf O O O Hf Hf O Hf O O O O O O O O O O Hf O O O Hf O O O Hf O O O O O Hf O O O Hf O Hf O Hf Hf O Hf O O O O O Hf Hf O Hf Hf O O O Hf O Hf Hf O O Hf O O O Hf O Hf Hf Ti O O Ti O O O O O O Ti Ti Ti O In In O Ti O O O O O", "tags": "00001100011011111111101000011110101011010100110101001100111000000000110012211121221212212221111111212211222122122122121112221111221221122122211111111111111111111111111", "positions_angstrom": [[4.75, 7.036, 8.662], [2.42, 5.132, 5.916], [0.911, 1.338, 6.181], [9.968, 1.146, 5.412], [4.084, 4.391, 19.28], [7.173, 5.539, 9.249], [4.015, 5.354, 6.294], [6.361, 6.863, 8.872], [9.177, 10.267, 5.845], [0.191, 9.854, 11.792], [5.859, 9.546, 12.741], [8.077, 5.046, 8.015], [4.239, 6.587, 10.177], [1.693, 10.134, 12.388], [5.977, 4.57, 9.807], [9.569, 8.903, 11.092], [3.111, 4.315, 10.206], [10.218, 8.365, 9.702], [4.399, 0.517, 9.219], [2.442, 8.756, 9.308], [1.689, 4.671, 9.486], [4.184, 5.686, 7.903], [3.706, 9.703, 9.972], [8.884, 2.545, 8.127], [4.571, 6.675, 5.506], [6.017, 2.934, 6.269], [1.333, 4.062, 6.51], [6.452, 8.708, 11.452], [9.508, 7.624, 12.124], [6.883, 7.202, 12.025], [2.956, 10.164, 11.347], [9.097, 10.41, 7.485], [9.866, 3.977, 11.7], [2.568, 8.235, 5.525], [2.244, 9.723, 18.101], [8.727, 3.839, 7.154], [7.945, 9.235, 10.889], [6.882, 1.372, 9.854], [7.56, 3.459, 6.064], [8.364, 6.481, 11.805], [10.188, 4.301, 6.517], [7.775, 1.034, 12.241], [1.618, 2.688, 5.675], [0.97, 7.788, 8.878], [1.38, 6.259, 9.141], [8.192, 1.588, 10.79], [4.386, 8.223, 7.602], [9.727, 7.508, 15.147], [6.209, 0.022, 7.521], [9.437, 0.844, 9.945], [0.701, 8.116, 7.343], [10.209, 9.089, 5.325], [0.444, 4.294, 10.476], [4.669, 3.715, 13.342], [6.171, 10.5, 5.891], [0.667, 1.459, 7.781], [8.332, 6.018, 10.262], [4.959, 4.692, 12.076], [5.178, 8.901, 10.38], [5.818, 1.536, 5.43], [7.659, 10.104, 5.315], [1.819, 3.884, 8.031], [4.148, 8.184, 5.979], [5.887, 1.155, 8.631], [1.2, 8.951, 6.039], [4.926, 4.071, 5.877], [9.696, 1.158, 8.371], [5.078, 9.391, 5.39], [9.015, 5.172, 12.488], [4.553, 5.014, 10.552], [1.77, 10.483, 6.051], [5.759, 2.565, 7.84], [10.132, 0.528, 18.412], [4.247, 2.525, 23.261], [0.247, 9.528, 21.672], [3.896, 5.86, 16.708], [10.442, 2.086, 15.525], [5.866, 5.975, 15.877], [6.913, 7.774, 22.158], [5.466, 2.318, 13.273], [4.25, 6.023, 23.259], [3.104, 0.775, 23.682], [0.272, 9.818, 15.991], [5.546, 7.773, 23.63], [4.27, 6.841, 14.232], [0.249, 6.027, 21.672], [5.497, 9.527, 21.674], [3.045, 3.688, 13.426], [0.294, 4.274, 23.627], [8.023, 2.524, 21.869], [8.025, 6.025, 21.867], [1.446, 2.645, 14.197], [6.855, 0.549, 19.993], [4.032, 2.468, 17.563], [1.152, 4.264, 20.021], [5.299, 6.091, 19.587], [9.185, 5.567, 18.709], [1.448, 0.858, 20.135], [8.353, 4.275, 23.68], [0.361, 6.109, 19.47], [5.494, 2.526, 21.673], [3.105, 7.776, 23.682], [1.341, 2.609, 17.872], [6.556, 7.791, 20.073], [0.244, 2.524, 21.669], [9.499, 2.524, 23.257], [3.103, 4.275, 23.685], [4.95, 4.523, 14.726], [5.545, 4.274, 23.63], [9.501, 9.524, 23.26], [5.736, 10.102, 17.599], [9.498, 6.024, 23.257], [0.297, 0.776, 23.629], [3.79, 0.389, 17.175], [1.662, 4.275, 22.156], [2.775, 9.526, 21.87], [2.754, 7.664, 17.526], [5.497, 6.024, 21.673], [6.284, 5.989, 17.913], [4.258, 0.656, 19.327], [6.603, 4.341, 19.96], [8.355, 0.777, 23.684], [4.249, 9.525, 23.259], [6.912, 0.775, 22.159], [1.762, 5.888, 18.086], [0.773, 9.589, 19.446], [5.502, 9.492, 19.568], [9.006, 2.839, 18.798], [2.772, 2.526, 21.871], [2.776, 6.024, 21.87], [0.291, 2.467, 19.541], [5.545, 0.776, 23.631], [1.662, 0.774, 22.155], [2.751, 4.099, 17.605], [8.149, 9.654, 17.116], [8.024, 9.525, 21.876], [1.664, 7.775, 22.156], [2.107, 4.13, 15.707], [8.355, 7.772, 23.684], [0.296, 7.776, 23.628], [6.911, 4.275, 22.156], [4.198, 7.779, 18.999], [5.158, 2.574, 19.338], [7.716, 4.397, 18.072], [6.448, 0.76, 13.503], [7.424, 4.778, 16.138], [6.489, 7.908, 15.534], [0.848, 7.467, 14.252], [1.495, 7.782, 20.08], [8.687, 3.107, 10.98], [1.765, 0.992, 13.189], [7.542, 0.29, 14.836], [2.37, 1.118, 15.891], [1.526, 5.985, 13.554], [9.638, 8.638, 16.586], [0.712, 1.056, 16.66], [2.982, 5.573, 14.726], [1.901, 7.142, 15.659], [4.087, 8.868, 14.239], [8.022, 0.981, 18.295], [2.031, 8.877, 13.426], [6.578, 9.637, 15.956], [5.075, 0.073, 15.027], [0.149, 3.255, 12.883], [10.433, 8.079, 18.176], [6.615, 2.525, 17.998], [3.744, 8.891, 16.329]]}, "structure_after_r2SCAN": {"cell_angstrom": [10.5, 10.5, 29.0], "elements": "Si O Si O O Si Si O Si O O O O Si O Si O O O O Si O Si O O Si Si Si O O O O Si O O Si O O O Si O O O Si O Si O O O O O O O Si Si O O O O O O O Si Si Si O Si O O Si O O O Hf O O O Hf Hf O Hf O O O O O O O O O O Hf O O O Hf O O O Hf O O O O O Hf O O O Hf O Hf O Hf Hf O Hf O O O O O Hf Hf O Hf Hf O O O Hf O Hf Hf O O Hf O O O Hf O Hf Hf Ti O O Ti O O O O O O Ti Ti Ti O In In O Ti O O O O O", "tags": "00001100011011111111101000011110101011010100110101001100111000000000110012211121221212212221111111212211222122122122121112221111221221122122211111111111111111111111111", "positions_angstrom": [[4.75, 7.036, 8.662], [2.42, 5.132, 5.916], [0.911, 1.338, 6.181], [9.968, 1.146, 5.412], [3.981, 4.393, 19.156], [7.164, 5.53, 9.24], [4.015, 5.354, 6.294], [6.361, 6.863, 8.872], [9.177, 10.267, 5.845], [0.182, 9.833, 11.719], [5.867, 9.55, 12.647], [8.077, 5.046, 8.015], [4.229, 6.58, 10.172], [1.677, 10.096, 12.319], [5.965, 4.568, 9.794], [9.549, 8.886, 11.046], [3.095, 4.315, 10.2], [10.194, 8.328, 9.674], [4.397, 0.528, 9.212], [2.428, 8.764, 9.286], [1.678, 4.676, 9.477], [4.184, 5.686, 7.903], [3.703, 9.701, 9.935], [8.884, 2.545, 8.127], [4.571, 6.675, 5.506], [6.017, 2.934, 6.269], [1.333, 4.062, 6.51], [6.446, 8.691, 11.376], [9.496, 7.619, 12.098], [6.871, 7.194, 11.979], [2.972, 10.146, 11.322], [9.097, 10.41, 7.485], [9.833, 3.978, 11.655], [2.568, 8.235, 5.525], [2.159, 9.722, 17.987], [8.727, 3.839, 7.154], [7.936, 9.209, 10.819], [6.878, 1.353, 9.857], [7.56, 3.459, 6.064], [8.352, 6.473, 11.782], [10.188, 4.301, 6.517], [7.832, 0.995, 12.222], [1.618, 2.688, 5.675], [0.97, 7.788, 8.878], [1.395, 6.264, 9.131], [8.195, 1.586, 10.775], [4.386, 8.223, 7.602], [9.677, 7.462, 15.017], [6.209, 0.022, 7.521], [9.441, 0.849, 9.942], [0.701, 8.116, 7.343], [10.209, 9.089, 5.325], [0.412, 4.307, 10.442], [4.629, 3.662, 13.283], [6.171, 10.5, 5.891], [0.667, 1.459, 7.781], [8.329, 6.011, 10.244], [4.95, 4.679, 12.058], [5.166, 8.869, 10.302], [5.818, 1.536, 5.43], [7.659, 10.104, 5.315], [1.819, 3.884, 8.031], [4.148, 8.184, 5.979], [5.887, 1.155, 8.631], [1.2, 8.951, 6.039], [4.926, 4.071, 5.877], [9.696, 1.158, 8.371], [5.078, 9.391, 5.39], [8.999, 5.168, 12.472], [4.538, 5.007, 10.536], [1.77, 10.483, 6.051], [5.759, 2.565, 7.84], [10.027, 0.531, 18.286], [4.108, 2.534, 23.115], [0.108, 9.538, 21.526], [3.81, 5.856, 16.604], [10.356, 2.095, 15.412], [5.791, 5.958, 15.751], [6.774, 7.784, 22.012], [5.479, 2.298, 13.211], [4.111, 6.032, 23.114], [2.965, 0.784, 23.537], [0.185, 9.811, 15.859], [5.407, 7.782, 23.484], [4.26, 6.797, 14.136], [0.11, 6.036, 21.526], [5.359, 9.536, 21.528], [3.014, 3.567, 13.287], [0.155, 4.284, 23.481], [7.884, 2.534, 21.723], [7.887, 6.034, 21.721], [1.415, 2.608, 14.105], [6.742, 0.552, 19.846], [3.945, 2.466, 17.444], [1.047, 4.272, 19.876], [5.199, 6.083, 19.442], [9.079, 5.585, 18.562], [1.332, 0.866, 19.987], [8.215, 4.284, 23.534], [0.258, 6.111, 19.32], [5.356, 2.535, 21.528], [2.966, 7.785, 23.536], [1.253, 2.618, 17.746], [6.45, 7.788, 19.93], [0.105, 2.533, 21.524], [9.36, 2.533, 23.111], [2.964, 4.285, 23.539], [4.835, 4.461, 14.685], [5.406, 4.283, 23.484], [9.363, 9.533, 23.115], [5.626, 10.065, 17.472], [9.359, 6.033, 23.112], [0.158, 0.785, 23.483], [3.69, 0.384, 17.067], [1.523, 4.284, 22.01], [2.636, 9.535, 21.724], [2.639, 7.663, 17.402], [5.359, 6.034, 21.527], [6.199, 5.97, 17.774], [4.156, 0.652, 19.184], [6.498, 4.337, 19.815], [8.217, 0.786, 23.539], [4.11, 9.534, 23.113], [6.773, 0.784, 22.013], [1.66, 5.878, 17.941], [0.669, 9.599, 19.306], [5.391, 9.476, 19.438], [8.911, 2.838, 18.635], [2.634, 2.535, 21.726], [2.637, 6.033, 21.724], [0.188, 2.48, 19.396], [5.406, 0.786, 23.486], [1.523, 0.783, 22.009], [2.675, 4.1, 17.482], [8.062, 9.603, 17.037], [7.885, 9.534, 21.73], [1.525, 7.784, 22.01], [2.053, 4.122, 15.565], [8.216, 7.781, 23.538], [0.157, 7.785, 23.482], [6.772, 4.284, 22.01], [4.1, 7.772, 18.855], [5.074, 2.579, 19.201], [7.634, 4.4, 17.915], [6.454, 0.742, 13.437], [7.354, 4.77, 15.981], [6.443, 7.886, 15.417], [0.784, 7.411, 14.094], [1.383, 7.787, 19.935], [8.642, 3.122, 10.94], [1.72, 0.939, 13.137], [7.502, 0.311, 14.819], [2.282, 1.133, 15.788], [1.506, 5.944, 13.389], [9.56, 8.61, 16.437], [0.612, 1.057, 16.538], [2.919, 5.563, 14.619], [1.837, 7.098, 15.504], [4.048, 8.827, 14.123], [7.923, 0.977, 18.146], [1.993, 8.812, 13.326], [6.503, 9.611, 15.862], [5.031, 0.031, 14.899], [0.109, 3.213, 12.809], [10.402, 8.061, 17.999], [6.518, 2.523, 17.847], [3.622, 8.886, 16.186]]}, "run_times": ["melt and quench of 2 cells with the learned potential PET-MAD, 64 runs (167 atoms): 2,274 to 6,223 s each on 4 vCPUs (AMD EPYC, Intel Xeon).", "r²SCAN relaxation, 128 runs (167 atoms): 106 to 886 s each on 16 vCPUs (AMD EPYC, Intel Xeon).", "HSE06 single point, 4 runs (167 atoms): 436 to 831 s each on 16 vCPUs (AMD EPYC, Intel Xeon)."]}